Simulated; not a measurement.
{"formula": "Ba2LaCu2NbO8", "space_group": "I4/mcm", "property": "lattice thermal conductivity", "of": {"temperature_K": 300}, "method": {"name": "harmonic phonons by finite displacements in r²SCAN", "program": "Our DFT code for the forces and phonopy 4.13 for the interpolation, with our own scripts for the force constants and sums", "known_error": "In our tests of r²SCAN, 11 of 136 crystals with a measured structure had an imaginary mode, and in 7 crystals whose lowest mode was at 20i to 73i cm⁻¹, VASP's lay within 9 cm⁻¹ of it."}, "notes": ["The remaining notes are on the crystal's structure and ground state.", "r²SCAN can choose the wrong magnetic order, or give one to a crystal that really has none."], "caution": "The crystal's structure or ground state is in some doubt; see the notes after the results.", "values": {"conductivity_W_per_m_K": null}, "structure": {"cell": {"a": 5.597, "c": 24.223}, "sites": [["Ba", "8g", 0, 0.5, 0.0973], ["La", "4b", 0, 0.5, 0.25], ["Cu", "8f", 0, 0, 0.1778], ["Nb", "4c", 0, 0, 0], ["O", "8f", 0, 0, 0.0808], ["O", "8h", 0.2101, 0.7101, 0], ["O", "16l", 0.2493, 0.7493, 0.315]], "relaxed_in": "r²SCAN", "starting_structure": "a calculated one from the Materials Project"}, "ground_state": {"method": "r²SCAN", "program": "our DFT code", "energy_above_hull_meV_per_atom": 0, "magnetic_order": "antiferromagnetic"}, "notes_on_the_results": {"notes": ["No conductivity was calculated, since the Boltzmann equation needs every phonon to be real.", "There are imaginary modes at 3 of the 4 wavevectors that were calculated. The lowest calculated mode is 82i cm⁻¹ at Γ. It has 58% of its kinetic energy on Nb and 40% on O, and moves the atoms mostly perpendicular to c. So the crystal would distort at 0 K, unless zero-point motion prevents it. Heat can make such a structure stable, which harmonic phonons can't show.", "The remaining notes are on the crystal's structure and ground state.", "Without a U, the gap in r²SCAN of a compound with moments on an open d shell can be several times too narrow."]}, "run_times": {"this_property": ["Our DFT code, r²SCAN single point, 60 runs (spin-polarised): from 42 s (28 atoms, 200 k-points) to 5.1 min (56 atoms, 100 k-points) on 16 vCPUs (AMD EPYC), summing to 3.7 h.", "Our DFT code, PBEsol+U single point, 2 runs (28 atoms, 25 k-points, spin-polarised): 20 to 22 s each on 4 vCPUs (AMD EPYC).", "Our DFT code, PBEsol+U single point, 2 runs (28 atoms, spin-polarised): 17 s (100 k-points) and 27 s (200 k-points) on 16 vCPUs (AMD EPYC).", "Our DFT code, PBEsol+U search for the lowest filling of the orbitals (28 atoms, 9 k-points, spin-polarised, light settings): 20 s on 4 vCPUs (AMD EPYC).", "Our DFT code, PBEsol+U relaxation (28 atoms, 64 k-points, spin-polarised, 8 steps): 33 s on 16 vCPUs (AMD EPYC).", "Our DFT code, PBEsol+U single point with band energies, 3 runs (28 atoms, 100 k-points, spin-polarised): from 21 s (bands at 15 k-points) to 39 s (bands at 80 k-points) on 16 vCPUs (AMD EPYC), summing to 85 s.", "Our DFT code, PBEsol+U DFPT permittivity and Born charges with their ground state (28 atoms, 64 k-points, further k-points of its own for the field's response, spin-polarised): 2.2 min on 16 vCPUs (AMD EPYC).", "phonopy, phonon spectrum and thermal properties from given force constants (28 atoms): 8 s on 4 vCPUs (AMD EPYC).", "phonopy, phonon density of states from given force constants (28 atoms): 4 s on 4 vCPUs (AMD EPYC).", "Together these used 60 vCPU-hours."]}}